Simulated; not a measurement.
{"formula": "Zr2BS", "space_group": "P6_3/mmc", "property": "relaxed structure and formation energy", "method": {"name": "r²SCAN", "program": "dft", "known_error": "On compounds other than oxides and halides in our tests, it missed measured formation enthalpies by 0.06 eV per atom and volumes by 1.6% on average. Its competing phases and elements may have used any of our builds. Put on one zero, their energies agreed within 0.13 meV per atom in nine of ten, but about one magnetic run in fifty ended in another state."}, "notes": ["A learned potential took the relaxation's first steps, and DFT finished it. No distortion of lower symmetry was looked for, except any that an order of spins or orbitals brings, so the crystal may be unstable against one.", "The hull is built from a list of measured and predicted phases of these elements, in the same method. Most of those were relaxed by a learned potential and then loosely by DFT, which in a few left the potential's cell as it was.", "In our tests the cohesive energies of 22 transition metals missed by 0.4 eV per atom on average, and a compound carries its elements' errors in proportion.", "The states at the Fermi level are averaged over about 0.1 eV.", "Our list of phases has no other structure of this formula, so none was compared."], "values": {"formation_energy_eV_per_atom": -1.382, "energy_above_hull_meV_per_atom": 0, "cohesive_energy_eV_per_atom": 6.51, "band_gap_eV": 0.0, "states_at_fermi_level_per_eV_per_atom": 0.4, "unenhanced_sommerfeld_coefficient_mJ_per_K2_per_mol_of_atoms": 0.94, "density_g_per_cm3": 5.65, "volume_Å3_per_atom": 16.54, "magnetic_order": "none", "dimensions_of_bonding": 3, "is_polar": false, "nearest_neighbours_Å": {"Zr–B": 2.41, "Zr–S": 2.71}, "neighbours": {"Zr": "3 B at 2.41 Å, 3 S at 2.71 Å and 10 Zr (3 at 3.29, 6 at 3.52 and 1 at 3.57 Å) [ZrB₃S₃ octahedron, angles 81 to 94°]", "B": "6 Zr at 2.41 Å", "S": "6 Zr at 2.71 Å"}, "lowest_mixture_of_other_formulas": [{"formula": "Zr3BS2", "space_group": "C2/m", "share_of_atoms": 0.5, "formation_energy_eV_per_atom": -1.509, "structure_is_from": "Alexandria"}, {"formula": "ZrB2", "space_group": "P6/mmm", "share_of_atoms": 0.25, "formation_energy_eV_per_atom": -1.063, "structure_is_from": "the Materials Project"}, {"formula": "Zr2S", "space_group": "Pnnm", "share_of_atoms": 0.25, "formation_energy_eV_per_atom": -1.25, "structure_is_from": "the Materials Project"}], "energy_above_that_mixture_meV_per_atom": -49}, "structure": {"cell": {"a": 3.522, "c": 12.32}, "sites": [["Zr", "4f", "1/3", "2/3", 0.6051], ["B", "2a", 0, 0, 0], ["S", "2c", "1/3", "2/3", 0.25]], "relaxed_in": "r²SCAN", "before_relaxation": {"source": "a calculated one from the Open Quantum Materials Database", "space_group": "P6_3/mmc", "cell": {"a": 3.521, "c": 12.35}, "sites": [["Zr", "4f", "1/3", "2/3", 0.6055], ["B", "2a", 0, 0, 0], ["S", "2c", "1/3", "2/3", 0.25]]}}, "notes_on_the_results": {"notes": ["Through its 3 S, Zr shares a face with 1 Zr, and corners with 12 Zr (Zr–S–Zr 81 to 136°). That count leaves out B.", "The formation energy is relative to ω-Zr (lower in r²SCAN than its usual form), α-rhombohedral B and orthorhombic S₈.", "The relaxed crystal is itself among the listed phases, one from OQMD.", "No lower state came from starting with parallel spins."]}, "run_times": {"relaxation_and_ground_state": ["The learned potential PET-MAD, first guess at the structure, which DFT may not use (8 atoms): 15 s on 4 vCPUs (AMD EPYC).", "r²SCAN single point, 5 runs (8 atoms): from 3 s (300 k-points, light settings) to 12 s (784 k-points) on 4 vCPUs (Intel Xeon), summing to 39 s.", "r²SCAN relaxation (8 atoms, 363 k-points, 5 steps): 17 s on 4 vCPUs (Intel Xeon Platinum 8259CL).", "r²SCAN single point with band energies (8 atoms, 484 k-points, bands at 180 k-points): 9 s on 4 vCPUs (Intel Xeon 6975P-C).", "Together these used 5.3 vCPU-minutes."]}}